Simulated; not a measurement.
{"material": "amorphous SiO₂/largely crystalline HfO₂ with an oxide layer of 75% Sr and 25% Sc", "family": "dipole layers between amorphous silica and largely crystalline hafnia", "design": {"dopant": "Sc", "codopant": "Sr", "share": 75}, "added_cations_1e14_per_cm2": {"Sc": 1.81, "Sr": 5.44}, "method": "Learned potentials made this structure. NEP89 quenched the two films, and PET-MAD relaxed them, and then, with every mass set to 25 u, melted the middle of the stack at 5000 K, held it at 3200 K for 4.5 ps, cooled it to 1400 K in 9 ps and then to 100 K, and relaxed it. r²SCAN at 500 eV (PAW, Γ point, dipole correction) then relaxed it for up to 12 steps, towards 0.12 eV/Å. Atoms tagged 0 stayed where the potentials put them, and those tagged 2 moved as one body. The undoped stacks' and crystalline oxides' values were calculated beforehand in the DFT code, with the same PAW files. A threshold shift is the vacuum step of a blank, which is the same stack with a layer of HfO₂, less this stack's.", "check_against_measurements": "This method missed its check: for six elements, differences between mean shifts were 0.32 V off, where 0.25 was allowed and predicting no change gives 0.44. That supports a large change's direction, and not its size. The other quantities are unchecked. Measured with Sc alone, in other stacks: −0.05 V for a whole film of its oxide, with fixed charge taken out (Adachi et al., ECS Transactions 11(4), 157, 2007). Measured with Sr alone, in other stacks: the most negative of five caps of unknown dose (Kirsch et al., Applied Physics Letters, 2008), whose shifts were 0.25 to 0.6 V in size (Sivasubramani et al., VLSI Symposium 2007).", "limits": "There is no silicon channel, gate metal or fixed charge, and the layer was put at the interface by hand. The potentials have no explicit long-range electrostatics. PET-MAD's energies favour large dipoles more than r²SCAN's do, so it probably exaggerates differences between layers. The slab's free faces can set its gap. The melt's height is fixed by an assumed volume for each oxide, which the added thickness mostly repeats.", "note": "This is one small glass. Its step scatters from glass to glass by 0.6 to 1.2 V, depending on the layer, so only the mean of many is a prediction. A state's shares are as the DFT code divides it among the atoms, and another division would give other shares.", "zero_of_the_shifts": "The blank only adds HfO₂ to HfO₂, which should shift nothing, yet its vacuum step lies 0.26 ± 0.05 V from that of the stack with no layer, for an unknown cause. So the zero of these shifts is unsure by about that much, and those from the blank were mostly more negative than the measured ones.", "threshold_shift_of_all_cells_V": {"mean": -0.955, "standard_error": 0.077, "cells": 127, "mean_from_the_stack_with_no_layer": -0.691}, "r2SCAN": {"vacuum_step_hafnia_less_silica_eV": -0.339, "slab_gap_eV": 3.66, "highest_filled_state_shares": {"Si": 0.0, "O": 0.94, "Hf": 0.05, "Sc": 0.0, "Sr": 0.0}, "lowest_empty_state_shares": {"Si": 0.3, "O": 0.66, "Hf": 0.0, "Sc": 0.0, "Sr": 0.04}, "threshold_shift_V": -1.526, "largest_force_left_eV_per_angstrom": 0.12, "dopants": {"Sc": {"effective_coordination_number": 4.86, "oxygen_bond_angstrom": 2.085, "share_of_its_oxygens_on_Si": 0.3, "share_of_its_oxygens_on_Hf": 0.7}, "Sr": {"effective_coordination_number": 5.37, "oxygen_bond_angstrom": 2.55, "share_of_its_oxygens_on_Si": 0.64, "share_of_its_oxygens_on_Hf": 0.44}}, "Si_O_Si_bridges": 43, "oxygens_on_one_Si": 10, "O_O_bonds": 0}, "structure_from_the_learned_potentials": {"cell_angstrom": [10.5, 10.5, 29.0], "elements": "Si O O O O Si O Si O O O O O O O O Si O O O O Si Si O Si Si Si Si O O O O O O O O O Si O O O Si Si O O O Si O Si Si Si Si O O Si O O O O O O O Si Si O O Si Si O Si O O O O O O O Hf O O O O O O Hf Hf Hf Hf Hf Hf Hf O O Hf Hf Hf Hf Hf Hf Hf Hf Hf Hf O O O O O Hf O O O Hf O O Hf O O O O O O O O O O O O O Hf O O Hf O O O O O Hf O O O O O O O O Sc Sr Sr O Sr Sr Sr O Sr O O O Sc O", "tags": "00000110011001011111111110001000100000011011111001110100100101001111111022111212111212111222212111111221221221112122111222122212221122221112211211111111111111111", "positions_angstrom": [[9.438, 1.567, 7.333], [3.667, 6.087, 7.492], [10.252, 8.343, 5.713], [7.912, 2.169, 7.486], [0.241, 3.894, 8.614], [0.73, 5.356, 12.604], [6.033, 2.607, 16.267], [0.986, 3.529, 7.241], [6.335, 0.138, 7.247], [6.444, 6.642, 12.037], [5.22, 0.528, 11.416], [3.45, 8.221, 9.016], [4.907, 9.695, 5.356], [0.115, 0.82, 11.344], [9.073, 8.654, 8.212], [9.155, 6.465, 15.913], [3.666, 5.219, 13.017], [7.747, 1.471, 10.714], [0.211, 5.111, 11.053], [6.905, 9.227, 12.384], [4.666, 9.819, 13.737], [5.099, 6.848, 11.126], [7.805, 3.08, 11.12], [4.605, 4.087, 13.641], [9.909, 4.817, 9.667], [6.342, 1.71, 7.603], [2.511, 9.424, 8.426], [1.383, 8.343, 5.916], [2.155, 4.635, 12.823], [2.467, 2.821, 7.363], [5.47, 8.047, 7.296], [5.261, 2.635, 6.787], [7.114, 1.146, 14.416], [9.355, 0.16, 6.552], [1.267, 4.969, 6.567], [10.402, 2.577, 6.477], [9.43, 6.233, 8.953], [3.481, 10.419, 5.767], [10.253, 1.352, 8.727], [1.885, 10.393, 9.562], [5.423, 6.701, 9.538], [2.72, 5.62, 6.246], [7.451, 2.09, 15.631], [8.55, 4.005, 10.038], [5.672, 1.696, 9.074], [4.599, 8.407, 11.477], [9.369, 3.283, 13.808], [7.583, 8.795, 5.967], [6.082, 9.27, 6.432], [6.092, 1.614, 10.608], [5.338, 9.66, 12.307], [9.392, 7.825, 9.528], [2.229, 6.995, 5.482], [8.387, 7.479, 13.559], [9.071, 9.065, 6.623], [2.196, 9.582, 5.197], [10.218, 1.891, 13.81], [1.453, 8.596, 7.522], [3.56, 4.339, 5.579], [8.377, 7.74, 10.764], [3.37, 10.364, 7.408], [10.455, 9.013, 10.107], [4.518, 7.212, 8.305], [3.714, 2.834, 6.266], [10.282, 4.597, 13.707], [0.763, 6.92, 12.958], [0.554, 0.701, 12.958], [7.653, 7.776, 12.199], [8.384, 3.508, 15.138], [0.277, 0.191, 9.87], [6.155, 3.172, 11.163], [3.457, 1.497, 5.336], [0.299, 9.814, 21.776], [3.803, 2.04, 21.984], [3.88, 6.581, 13.841], [3.784, 8.818, 17.923], [2.436, 1.523, 16.49], [7.302, 0.568, 23.365], [5.556, 6.058, 19.662], [7.298, 9.814, 21.778], [4.272, 1.08, 18.673], [7.608, 6.319, 18.033], [2.015, 3.468, 20.02], [5.55, 6.975, 23.796], [7.353, 5.038, 19.76], [3.801, 0.566, 23.364], [8.98, 2.148, 18.632], [7.441, 9.906, 19.686], [1.862, 7.428, 18.157], [2.05, 8.405, 22.261], [9.05, 3.158, 22.28], [9.048, 4.532, 23.75], [2.051, 1.718, 23.8], [9.099, 7.866, 17.696], [5.55, 8.405, 22.26], [0.355, 10.169, 19.706], [2.379, 2.06, 18.38], [5.632, 2.558, 18.302], [5.548, 7.458, 18.093], [3.711, 4.964, 19.573], [3.719, 9.864, 19.635], [7.299, 5.824, 23.375], [3.799, 5.825, 23.375], [5.565, 8.894, 20.025], [9.049, 6.974, 23.796], [5.548, 9.779, 23.728], [9.047, 5.901, 20.221], [2.048, 4.532, 23.749], [5.551, 3.157, 22.281], [1.427, 7.664, 16.09], [3.821, 3.593, 18.085], [6.99, 1.183, 18.85], [0.3, 5.824, 23.374], [5.74, 7.422, 16.121], [3.798, 4.565, 21.795], [0.301, 0.568, 23.364], [9.094, 0.644, 20.004], [0.199, 9.737, 13.588], [2.148, 0.644, 19.881], [0.299, 4.566, 21.794], [5.55, 4.533, 23.749], [7.3, 4.567, 21.794], [2.064, 8.618, 20.042], [0.3, 2.043, 21.985], [9.053, 9.777, 23.729], [2.049, 6.974, 23.794], [0.347, 1.302, 18.34], [3.8, 7.288, 21.979], [0.299, 7.288, 21.977], [9.05, 8.404, 22.261], [0.028, 6.406, 18.161], [9.039, 3.383, 20.231], [2.052, 3.157, 22.281], [9.051, 1.717, 23.802], [7.3, 7.288, 21.978], [7.302, 2.042, 21.986], [10.238, 3.808, 17.987], [5.59, 3.512, 20.109], [0.191, 4.918, 19.701], [5.553, 1.717, 23.803], [2.051, 9.78, 23.729], [1.957, 5.991, 19.729], [9.047, 8.65, 19.938], [3.795, 9.813, 21.776], [4.008, 5.732, 11.453], [2.134, 0.835, 13.084], [0.396, 9.038, 18.08], [8.916, 4.92, 16.999], [6.29, 5.649, 14.553], [3.943, 1.865, 14.479], [7.499, 3.733, 18.14], [2.087, 8.749, 12.1], [7.139, 9.358, 15.128], [0.312, 0.35, 16.089], [8.557, 1.489, 16.664], [3.612, 8.27, 15.403], [7.23, 8.912, 17.927], [3.699, 6.354, 17.964], [9.28, 8.97, 16.016], [10.262, 7.694, 14.748], [8.368, 3.379, 12.57]]}, "structure_after_r2SCAN": {"cell_angstrom": [10.5, 10.5, 29.0], "elements": "Si O O O O Si O Si O O O O O O O O Si O O O O Si Si O Si Si Si Si O O O O O O O O O Si O O O Si Si O O O Si O Si Si Si Si O O Si O O O O O O O Si Si O O Si Si O Si O O O O O O O Hf O O O O O O Hf Hf Hf Hf Hf Hf Hf O O Hf Hf Hf Hf Hf Hf Hf Hf Hf Hf O O O O O Hf O O O Hf O O Hf O O O O O O O O O O O O O Hf O O Hf O O O O O Hf O O O O O O O O Sc Sr Sr O Sr Sr Sr O Sr O O O Sc O", "tags": "00000110011001011111111110001000100000011011111001110100100101001111111022111212111212111222212111111221221221112122111222122212221122221112211211111111111111111", "positions_angstrom": [[9.438, 1.567, 7.333], [3.667, 6.087, 7.492], [10.252, 8.343, 5.713], [7.912, 2.169, 7.486], [0.241, 3.894, 8.614], [0.72, 5.302, 12.546], [6.071, 2.414, 16.107], [0.986, 3.529, 7.241], [6.335, 0.138, 7.247], [6.478, 6.632, 12.014], [5.256, 0.497, 11.362], [3.45, 8.221, 9.016], [4.907, 9.695, 5.356], [0.11, 0.822, 11.32], [9.073, 8.654, 8.212], [9.115, 6.314, 15.78], [3.617, 5.395, 12.99], [7.772, 1.431, 10.579], [0.177, 5.015, 11.024], [6.944, 9.224, 12.364], [4.714, 9.842, 13.707], [5.147, 6.845, 11.093], [7.862, 3.015, 11.055], [4.6, 4.416, 13.787], [9.874, 4.799, 9.64], [6.342, 1.71, 7.603], [2.511, 9.424, 8.426], [1.383, 8.343, 5.916], [2.181, 4.649, 12.735], [2.467, 2.821, 7.363], [5.47, 8.047, 7.296], [5.261, 2.635, 6.787], [7.276, 1.089, 14.202], [9.355, 0.16, 6.552], [1.267, 4.969, 6.567], [10.402, 2.577, 6.477], [9.43, 6.233, 8.953], [3.481, 10.419, 5.767], [10.253, 1.352, 8.727], [1.891, 10.411, 9.535], [5.458, 6.694, 9.502], [2.72, 5.62, 6.246], [7.516, 1.984, 15.472], [8.496, 3.998, 9.953], [5.65, 1.733, 9.06], [4.674, 8.408, 11.418], [9.455, 3.197, 13.754], [7.583, 8.795, 5.967], [6.082, 9.27, 6.432], [6.117, 1.59, 10.577], [5.376, 9.654, 12.28], [9.413, 7.824, 9.521], [2.229, 6.995, 5.482], [8.392, 7.451, 13.536], [9.071, 9.065, 6.623], [2.196, 9.582, 5.197], [10.333, 1.837, 13.799], [1.453, 8.596, 7.522], [3.56, 4.339, 5.579], [8.395, 7.748, 10.746], [3.37, 10.364, 7.408], [10.482, 9.004, 10.08], [4.518, 7.212, 8.305], [3.714, 2.834, 6.266], [10.334, 4.536, 13.694], [0.65, 6.869, 12.838], [0.664, 0.676, 12.891], [7.673, 7.774, 12.177], [8.424, 3.422, 15.048], [0.291, 0.183, 9.861], [6.22, 3.107, 11.219], [3.457, 1.497, 5.336], [0.342, 9.633, 21.63], [3.847, 1.859, 21.838], [3.49, 6.893, 13.553], [3.784, 8.654, 17.807], [2.481, 1.386, 16.346], [7.345, 0.387, 23.218], [5.58, 5.9, 19.564], [7.341, 9.633, 21.631], [4.317, 0.912, 18.527], [7.576, 6.179, 17.901], [2.058, 3.293, 19.878], [5.593, 6.794, 23.649], [7.368, 4.861, 19.623], [3.845, 0.385, 23.217], [9.023, 1.973, 18.495], [7.47, 9.756, 19.554], [1.902, 7.25, 18.021], [2.094, 8.224, 22.114], [9.094, 2.977, 22.134], [9.092, 4.351, 23.603], [2.095, 1.537, 23.654], [9.117, 7.718, 17.626], [5.594, 8.224, 22.114], [0.406, 9.997, 19.572], [2.42, 1.898, 18.248], [5.67, 2.386, 18.147], [5.594, 7.29, 17.978], [3.757, 4.794, 19.434], [3.758, 9.7, 19.505], [7.343, 5.644, 23.228], [3.843, 5.644, 23.228], [5.604, 8.717, 19.873], [9.093, 6.793, 23.649], [5.592, 9.598, 23.581], [9.082, 5.716, 20.009], [2.092, 4.351, 23.603], [5.595, 2.976, 22.135], [1.47, 7.513, 15.976], [3.865, 3.432, 17.94], [7.029, 1.032, 18.725], [0.343, 5.643, 23.227], [5.74, 7.344, 15.986], [3.842, 4.384, 21.649], [0.344, 0.387, 23.217], [9.134, 0.462, 19.856], [0.346, 9.717, 13.542], [2.194, 0.476, 19.739], [0.343, 4.385, 21.647], [5.593, 4.352, 23.602], [7.344, 4.386, 21.648], [2.111, 8.447, 19.912], [0.344, 1.862, 21.838], [9.096, 9.596, 23.582], [2.092, 6.793, 23.647], [0.391, 1.119, 18.208], [3.844, 7.107, 21.832], [0.343, 7.107, 21.83], [9.094, 8.223, 22.114], [0.041, 6.192, 17.975], [9.084, 3.203, 20.084], [2.096, 2.976, 22.134], [9.095, 1.536, 23.656], [7.343, 7.107, 21.831], [7.346, 1.862, 21.839], [10.318, 3.604, 17.852], [5.642, 3.34, 19.949], [0.245, 4.724, 19.562], [5.597, 1.536, 23.656], [2.095, 9.598, 23.582], [1.987, 5.815, 19.573], [9.07, 8.477, 19.779], [3.839, 9.632, 21.629], [4.075, 5.711, 11.402], [2.234, 0.881, 12.936], [0.44, 8.837, 17.972], [9.018, 4.799, 16.944], [6.608, 5.625, 14.547], [3.915, 1.99, 14.373], [7.555, 3.585, 17.978], [2.171, 8.6, 12.146], [7.183, 9.342, 15.115], [0.346, 0.211, 15.961], [8.583, 1.335, 16.518], [3.638, 8.347, 15.359], [7.263, 8.781, 17.787], [3.76, 6.187, 17.844], [9.327, 8.823, 15.948], [10.293, 7.538, 14.696], [8.547, 3.274, 12.449]]}, "run_times": ["melt and quench of 2 cells with the learned potential PET-MAD, 64 runs (161 atoms): 1,983 to 5,101 s each on 4 vCPUs (AMD EPYC, Intel Xeon).", "r²SCAN relaxation, 127 runs (161 atoms): 94 to 748 s each on 16 vCPUs (AMD EPYC, Intel Xeon).", "HSE06 single point, 4 runs (161 atoms): 388 to 964 s each on 16 vCPUs (AMD EPYC, Intel Xeon)."]}